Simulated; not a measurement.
{"material": "TaNi₃ on 6H-SiC(0001)", "family": "contacts to silicon carbide", "design": {"semiconductor": "6H-SiC", "face": "(0001)", "contact": "TaNi3"}, "name": "TaNi₃ on 6H-SiC(0001)", "semiconductor": "6H-SiC", "semiconductor_face": "(0001)", "contact": "TaNi3", "contact_structure": "relaxed from COD 1522612", "contact_space_group": "I4/mmm", "spin": "none, so any magnetic order is left out", "terminating_element": null, "segregated_element": null, "method": "Periodic cells of alternating semiconductor and contact, each with two interfaces and its own orientation of the contact, which takes the strain. The learned potential PET-MAD chose each cell's endings and arrangement. Our DFT code then relaxed all but the semiconductor's middle in r²SCAN (PAW, 480 eV). A barrier joins r²SCAN's Fermi level to the bulk's HSE06 band edges through the electrostatic potential in that middle, with spin–orbit coupling in the valence edge. It is the named face's, and the interface energy is the mean of that face's and the opposite one's. The interface energy is against the bulk semiconductor and the strained contact, whose strain energy is the learned potential's, at the chemical potentials given, which are in the middle of any range that is left free, and against the pure element for any added atoms. That with no reservoir has each cell at the potentials that favour it least, of those that the two crystals allow. A relaxation has settled once its forces are under 0.12 eV/Å and the next step promises under 0.03 eV, or once they are under 0.35 eV/Å and two steps have gained under 0.03 eV.", "check_against_measurements": {"summary": "This method failed its comparison with measurements on such contacts. Against 8 published barriers of cleanly laid or reacted contacts on bare 6H-SiC, it was 0.39 eV off (root mean square), and 0.18 eV too high on average. Seven more, on oxygen-covered 3C-SiC, were 0.71 eV too low. Over all 15, the difference between two contacts was 0.51 eV off, which is worse than the 0.41 eV of predicting none, and had the right sign in only 12 of 23 pairs that differ by 0.2 eV or more. Most compounds, and interface energies, are unchecked. The calculated gaps are 0.11 to 0.14 eV under the measured ones in Hara's thesis (Kyoto University). So these values are this method's, and aren't known to be a real contact's.", "properties": {}}, "notes": ["with one cell, the barrier is that of the arrangement found, and another search could give a different one", "on this polar face the barrier is rough, as the potential's slope in the semiconductor's middle is followed in a straight line to the face", "every interface is clean and at 0 K; the search lets the outer 3 to 4 Å of each crystal mix, which for a reactive metal can take up most or all of the contact, as that may be only 11 Å thick", "the search is short and can miss the lowest arrangement, and the barriers have no image lowering or band bending", "the k-mesh is shifted to leave out the zone's centre, so states at a band's very edge aren't sampled; a negative barrier means that the Fermi level lies in the band, and its size is rough", "VASP supplied the band edges' small steps from the k-mesh to the true extrema, and the spin–orbit shift", "the search could add or remove outer atoms, so the element that meets the contact needn't be the one that usually ends this face"], "electron_barrier_eV": 1.3, "hole_barrier_eV": 1.6, "hse06_band_gap_eV": 2.91, "interface_energy_J_per_m2": 1.37, "interface_energy_with_no_reservoir_J_per_m2": 2.08, "values_are": "means over the cells", "cells_without_a_result": 0, "barrier_standard_error_eV": 0.27, "barrier_standard_error_is": "from the 0.27 eV by which such a contact's cells usually scatter", "chemical_potentials_against_the_elements_eV": {"Si": -0.36, "C": -0.36, "Ta": -0.68, "Ni": -0.23}, "cells": [{"contact_face": "(001)", "contact_strains_percent": [4.7, 0.7], "area_angstrom2": 41.0, "formula": "C40Ni41Si47Ta12", "electron_barrier_eV": 1.3, "hole_barrier_eV": 1.6, "interface_energy_J_per_m2": 1.37, "rough_electron_barrier_at_the_opposite_face_eV": 0.8, "k_mesh": [6, 4, 1], "largest_force_eV_per_angstrom": 0.085, "relaxation_settled": true, "thickest_mixed_layer_angstrom": 0.3, "contact_atoms": 53, "contact_atoms_over_3.6_angstrom_from_the_semiconductors": 32, "structure_from_the_learned_potential": {"lattice_angstrom": [[0.0, 5.329, 0.0], [-7.692, -2.664, 0.0], [0.69, 1.421, 38.301]], "species": ["Ta", "Ta", "Ta", "Ni", "Ni", "Ni", "Ni", "Ni", "Ni", "Ni", "Ni", "Ni", "Si", "Si", "Si", "Si", "Si", "C", "C", "C", "C", "C", "Si", "Si", "Si", "Si", "Si", "C", "C", "C", "C", "C", "Si", "Si", "Si", "Si", "Si", "C", "C", "C", "C", "C", "Si", "Si", "Si", "Si", "Si", "C", "C", "C", "C", "C", "Si", "Si", "Si", "Si", "Si", "C", "C", "C", "C", "C", "Si", "Si", "Si", "Si", "Si", "C", "C", "C", "C", "C", "Si", "Si", "Si", "Si", "Si", "C", "C", "C", "C", "C", "Si", "Si", "Si", "Si", "Si", "C", "C", "C", "C", "C", "Si", "Si", "Si", "Si", "Si", "Ni", "Ni", "Si", "Si", "Ni", "Ni", "Ni", "Ta", "Ta", "Ta", "Ni", "Ni", "Ni", "Ni", "Ni", "Ni", "Ni", "Ni", "Ni", "Ni", "Ni", "Ni", "Ta", "Ta", "Ta", "Ni", "Ni", "Ni", "Ni", "Ni", "Ni", "Ni", "Ni", "Ni", "Ta", "Ta", "Ta", "Ni", "Ni", "Ni", "Ni", "Ni", "Ni"], "cartesian_positions_angstrom": [[-2.04, 4.427, -13.035], [-7.192, -0.903, -13.035], [-4.617, 1.771, -13.032], [-4.615, -0.899, -12.967], [-7.181, 1.766, -12.91], [-2.051, 1.767, -12.91], [-3.374, 0.408, -11.186], [-5.862, 0.408, -11.185], [-3.372, 3.128, -11.164], [-5.861, 3.127, -11.162], [-0.768, 3.093, -11.054], [-0.776, 0.432, -11.054], [-4.615, -0.873, -9.774], [-2.42, 1.751, -9.751], [-6.812, 1.75, -9.749], [-1.937, 4.42, -9.713], [-7.294, -0.909, -9.713], [-2.999, 1.765, -7.899], [-6.232, 1.765, -7.898], [-4.616, -0.875, -7.877], [-1.59, 4.436, -7.84], [-7.642, -0.893, -7.84], [-4.616, 2.647, -7.338], [-6.142, 0.008, -7.211], [-3.09, 0.008, -7.211], [-1.509, 2.668, -7.209], [-0.031, 0.004, -7.209], [-6.148, 0.004, -5.335], [-3.084, 0.004, -5.335], [-4.616, 2.655, -5.405], [-0.01, 0.001, -5.333], [-1.531, 2.665, -5.334], [0.003, 1.778, -4.705], [-4.616, -0.898, -4.722], [-6.15, 1.78, -4.721], [-1.543, 4.443, -4.706], [-3.082, 1.78, -4.72], [0.0, 1.776, -2.831], [-4.615, -0.888, -2.831], [-6.153, 1.776, -2.831], [-1.538, 4.441, -2.831], [-3.077, 1.776, -2.831], [-1.538, 0.888, -2.204], [-6.153, -1.776, -2.204], [0.0, 3.553, -2.204], [-3.077, 3.553, -2.204], [-4.615, 0.888, -2.204], [-1.538, 0.888, -0.317], [-6.153, -1.776, -0.317], [0.0, 3.553, -0.317], [-3.077, 3.553, -0.317], [-4.615, 0.888, -0.317], [-6.153, 0.0, 0.314], [-3.077, 0.0, 0.314], [-4.615, 2.664, 0.314], [0.0, 0.0, 0.314], [-1.538, 2.664, 0.314], [-6.153, 0.0, 2.206], [-3.077, 0.0, 2.206], [-4.615, 2.664, 2.206], [0.0, 0.0, 2.206], [-1.538, 2.664, 2.206], [-1.538, 0.888, 2.831], [-6.153, -1.776, 2.831], [0.0, 3.553, 2.831], [-3.077, 3.553, 2.831], [-4.615, 0.888, 2.831], [-1.539, 0.888, 4.72], [-6.153, -1.776, 4.719], [0.001, 3.556, 4.721], [-3.075, 3.552, 4.719], [-4.614, 0.888, 4.721], [-0.001, 1.778, 5.343], [-4.614, -0.891, 5.345], [-6.151, 1.778, 5.35], [-1.54, 4.441, 5.351], [-3.077, 1.777, 5.35], [-7.694, -0.886, 7.228], [-4.613, -0.893, 7.233], [-6.148, 1.777, 7.244], [-3.075, 1.78, 7.242], [-1.543, 4.443, 7.244], [-7.694, 2.672, 7.856], [-6.152, -0.012, 7.857], [-1.535, 2.663, 7.874], [-3.087, 0.006, 7.869], [-4.607, 2.667, 7.875], [-6.156, -0.017, 9.739], [-7.698, -2.648, 9.755], [-3.1, 0.016, 9.764], [-1.529, 2.665, 9.782], [-4.603, 2.674, 9.796], [-6.161, 1.762, 10.315], [-1.574, 4.447, 10.358], [-7.682, -0.878, 10.461], [-3.059, 1.777, 10.468], [-4.625, -0.879, 10.477], [-4.754, 2.272, 12.234], [-2.933, 4.216, 12.505], [-0.994, -0.096, 12.617], [-6.649, 1.179, 12.625], [-5.27, -0.7, 12.747], [-2.498, 1.737, 12.746], [-0.037, 1.886, 12.79], [-3.944, 0.574, 14.421], [-6.46, 3.086, 14.484], [-1.369, 3.283, 14.524], [-3.922, 3.196, 14.464], [-1.351, 0.648, 14.692], [-6.5, 0.376, 14.702], [-0.075, 1.844, 16.375], [-5.191, 1.839, 16.3], [-2.671, -0.776, 16.292], [-0.073, 4.526, 16.337], [-5.179, -0.865, 16.312], [-2.671, 1.912, 16.311], [-1.366, 3.202, 18.118], [-6.483, -2.154, 18.128], [-3.925, 0.527, 18.12], [-3.925, 3.193, 18.132], [-1.378, 0.531, 18.11], [-6.475, 0.513, 18.109], [-2.643, 1.858, 19.922], [-0.08, 4.518, 19.911], [-5.207, -0.81, 19.924], [-2.644, -0.803, 19.923], [-0.081, 1.855, 19.913], [-5.207, 1.85, 19.922], [-3.925, 3.189, 21.719], [-1.358, 0.525, 21.712], [-6.492, 0.521, 21.712], [-6.492, -2.145, 21.709], [-3.926, 0.526, 21.722], [-1.359, 3.189, 21.71], [-5.216, 1.854, 23.525], [-2.636, -0.808, 23.523], [-0.081, 1.852, 23.529], [-5.216, -0.809, 23.523], [-2.636, 1.855, 23.525], [-0.08, 4.518, 23.53]]}, "structure_relaxed_in_r2scan": {"lattice_angstrom": [[0.0, 5.329, 0.0], [-7.692, -2.664, 0.0], [0.689, 1.426, 38.317]], "species": ["Ta", "Ta", "Ta", "Ni", "Ni", "Ni", "Ni", "Ni", "Ni", "Ni", "Ni", "Ni", "Si", "Si", "Si", "Si", "Si", "C", "C", "C", "C", "C", "Si", "Si", "Si", "Si", "Si", "C", "C", "C", "C", "C", "Si", "Si", "Si", "Si", "Si", "C", "C", "C", "C", "C", "Si", "Si", "Si", "Si", "Si", "C", "C", "C", "C", "C", "Si", "Si", "Si", "Si", "Si", "C", "C", "C", "C", "C", "Si", "Si", "Si", "Si", "Si", "C", "C", "C", "C", "C", "Si", "Si", "Si", "Si", "Si", "C", "C", "C", "C", "C", "Si", "Si", "Si", "Si", "Si", "C", "C", "C", "C", "C", "Si", "Si", "Si", "Si", "Si", "Ni", "Ni", "Si", "Si", "Ni", "Ni", "Ni", "Ta", "Ta", "Ta", "Ni", "Ni", "Ni", "Ni", "Ni", "Ni", "Ni", "Ni", "Ni", "Ni", "Ni", "Ni", "Ta", "Ta", "Ta", "Ni", "Ni", "Ni", "Ni", "Ni", "Ni", "Ni", "Ni", "Ni", "Ta", "Ta", "Ta", "Ni", "Ni", "Ni", "Ni", "Ni", "Ni"], "cartesian_positions_angstrom": [[-2.029, 4.424, -13.033], [-7.203, -0.912, -13.033], [-4.616, 1.765, -13.029], [-4.616, -0.907, -12.986], [-7.179, 1.759, -12.917], [-2.053, 1.762, -12.917], [-3.379, 0.394, -11.178], [-5.854, 0.392, -11.181], [-3.381, 3.135, -11.158], [-5.852, 3.135, -11.152], [-0.772, 3.086, -11.041], [-0.768, 0.421, -11.039], [-4.615, -0.87, -9.75], [-2.42, 1.748, -9.76], [-6.813, 1.741, -9.759], [-1.944, 4.415, -9.712], [-7.289, -0.908, -9.712], [-2.997, 1.766, -7.909], [-6.235, 1.766, -7.909], [-4.615, -0.865, -7.868], [-1.593, 4.437, -7.838], [-7.637, -0.891, -7.838], [-4.616, 2.654, -7.346], [-6.146, 0.009, -7.211], [-3.084, 0.01, -7.211], [-1.511, 2.67, -7.215], [-0.028, 0.006, -7.216], [-6.148, 0.005, -5.329], [-3.082, 0.005, -5.329], [-4.615, 2.655, -5.401], [-0.01, 0.001, -5.332], [-1.529, 2.666, -5.332], [0.003, 1.778, -4.71], [-4.615, -0.896, -4.726], [-6.149, 1.779, -4.724], [-1.542, 4.442, -4.709], [-3.082, 1.779, -4.724], [0.0, 1.776, -2.831], [-4.615, -0.888, -2.831], [-6.153, 1.776, -2.831], [-1.538, 4.441, -2.831], [-3.077, 1.776, -2.831], [-1.538, 0.888, -2.204], [-6.153, -1.776, -2.204], [0.0, 3.553, -2.204], [-3.077, 3.553, -2.204], [-4.615, 0.888, -2.204], [-1.538, 0.888, -0.317], [-6.153, -1.776, -0.317], [0.0, 3.553, -0.317], [-3.077, 3.553, -0.317], [-4.615, 0.888, -0.317], [-6.153, 0.0, 0.314], [-3.077, 0.0, 0.314], [-4.615, 2.664, 0.314], [0.0, 0.0, 0.314], [-1.538, 2.664, 0.314], [-6.153, 0.0, 2.206], [-3.077, 0.0, 2.206], [-4.615, 2.664, 2.206], [0.0, 0.0, 2.206], [-1.538, 2.664, 2.206], [-1.538, 0.888, 2.831], [-6.153, -1.776, 2.831], [0.0, 3.553, 2.831], [-3.077, 3.553, 2.831], [-4.615, 0.888, 2.831], [-1.54, 0.89, 4.716], [-6.154, -1.774, 4.714], [0.0, 3.556, 4.717], [-3.076, 3.553, 4.714], [-4.615, 0.889, 4.718], [-0.003, 1.779, 5.343], [-4.614, -0.889, 5.343], [-6.152, 1.78, 5.347], [-1.54, 4.443, 5.349], [-3.077, 1.78, 5.349], [-7.696, -0.883, 7.223], [-4.614, -0.892, 7.225], [-6.152, 1.78, 7.235], [-3.076, 1.783, 7.238], [-1.542, 4.446, 7.236], [-7.695, 2.676, 7.862], [-6.152, -0.009, 7.853], [-1.536, 2.67, 7.876], [-3.088, 0.007, 7.867], [-4.612, 2.669, 7.874], [-6.155, -0.015, 9.723], [-7.703, -2.643, 9.756], [-3.104, 0.022, 9.752], [-1.536, 2.677, 9.777], [-4.614, 2.678, 9.794], [-6.173, 1.754, 10.319], [-1.581, 4.455, 10.363], [-7.685, -0.864, 10.459], [-3.066, 1.782, 10.468], [-4.626, -0.872, 10.472], [-4.742, 2.26, 12.297], [-2.904, 4.24, 12.531], [-0.962, -0.116, 12.613], [-6.639, 1.163, 12.606], [-5.236, -0.707, 12.756], [-2.498, 1.715, 12.738], [-0.02, 1.872, 12.77], [-3.95, 0.582, 14.437], [-6.475, 3.073, 14.47], [-1.359, 3.266, 14.52], [-3.913, 3.196, 14.461], [-1.376, 0.628, 14.661], [-6.488, 0.367, 14.676], [-0.079, 1.832, 16.37], [-5.195, 1.842, 16.3], [-2.666, -0.782, 16.288], [-0.073, 4.519, 16.34], [-5.182, -0.884, 16.311], [-2.672, 1.922, 16.307], [-1.367, 3.198, 18.111], [-6.485, -2.16, 18.126], [-3.929, 0.523, 18.118], [-3.926, 3.19, 18.146], [-1.382, 0.534, 18.116], [-6.474, 0.495, 18.11], [-2.647, 1.854, 19.93], [-0.082, 4.512, 19.909], [-5.207, -0.81, 19.933], [-2.646, -0.803, 19.932], [-0.082, 1.853, 19.92], [-5.21, 1.842, 19.931], [-3.927, 3.186, 21.73], [-1.362, 0.521, 21.717], [-6.492, 0.519, 21.717], [-6.496, -2.15, 21.71], [-3.926, 0.522, 21.734], [-1.358, 3.188, 21.713], [-5.218, 1.858, 23.546], [-2.636, -0.814, 23.545], [-0.081, 1.85, 23.542], [-5.218, -0.818, 23.544], [-2.636, 1.861, 23.546], [-0.081, 4.515, 23.546]]}}], "notes_on_the_results": {"notes": ["the search could add or remove atoms at the chemical potentials given, as if from a reservoir, and the interface energy includes what that gained; had the two crystals been their only source, with pure elements left over, the same cells would give 2.08 J/m², or less if those elements reacted in turn"]}, "run_times": ["structure search with the learned potential PET-MAD, 3 runs (140 to 185 atoms): 663 to 1,007 s each on 16 vCPUs (AMD EPYC).", "r²SCAN relaxation in our DFT code (140 atoms): 129 s on 16 vCPUs (Intel Xeon).", "r²SCAN single point in our DFT code (140 atoms): 1,047 s on 16 vCPUs (Intel Xeon)."]}